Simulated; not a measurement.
{"formula": "TiTeSe4", "space_group": "C2/m", "property": "band gap under pressure", "method": {"name": "r²SCAN+rVV10, from cells of slightly less and more volume with the shape and atoms relaxed, at 0 K", "program": "dft", "known_error": "In our tests of r²SCAN on nine mostly stiff crystals without moments, the gap's dE/d ln V was on average 1.0 eV from the measured one and its dE/dP 7 meV per GPa, though a soft crystal's error per GPa can be many times that."}, "notes": ["Its molecules, chains or layers are only weakly bound to one another, so the modulus, and any slope per GPa, is rough.", "The slopes leave out spin–orbit coupling, which can change them."], "caution": "The crystal's structure or ground state is in some doubt; see the notes after the results.", "structure": {"cell": {"a": 12.516, "b": 3.731, "c": 6.668, "beta": 99.5}, "sites": [["Ti", "2a", 0, 0, 0], ["Te", "2d", 0, 0.5, 0.5], ["Se", "4i", 0.1273, 0, 0.3449], ["Se", "4i", 0.3795, 0, 0.1154]], "relaxed_in": "r²SCAN+rVV10", "starting_structure": "a calculated one from the Open Quantum Materials Database"}, "values": {"gap_slope_with_pressure_meV_per_GPa": -98.7, "gap_slope_with_log_volume_eV": 2.59, "least_direct_gap_slope_with_log_volume_eV": 1.91, "hydrostatic_bulk_modulus_GPa": 26.3}, "ground_state": {"method": "r²SCAN+rVV10", "program": "dft", "energy_above_hull_meV_per_atom": 32, "band_gap_eV": 0.16, "band_gap_with_spin_orbit_eV": 0.13, "magnetic_order": "none"}, "notes_on_the_results": {"notes": ["With 1% less and more volume (steps of 0.01 in ln V), and the shape and atoms relaxed, the pressure changes by +0.28 and −0.24 GPa, which is a bulk modulus of 26.3 GPa. Each 1% of volume changes a by 0.72%, b by 0.15% and c by 0.11%, and the angles too.", "The r²SCAN+rVV10 gap changes by −28 meV when squeezed and by +24 meV when stretched, so dE/d ln V is 2.59 eV and dE/dP is −98.7 meV per GPa.", "The least direct gap changes by −21 meV when squeezed and by +17 meV when stretched, so its dE/d ln V is 1.91 eV and its dE/dP is −72.7 meV per GPa.", "The remaining notes are on the crystal's structure and ground state.", "The crystal's relaxation began in space group P-1 with 6 atoms in the primitive cell, and ended within 0.03 Å of the higher symmetry of space group C2/m.", "Another structure of this formula, one built by analogy in space group P2/m, lies 6 meV per atom below the crystal.", "In r²SCAN+rVV10, a gap as narrow as this crystal's is often half the real one, or less."]}, "run_times": {"this_property": ["r²SCAN+rVV10 relaxation in a fixed cell, 7 runs (6 atoms, 270 k-points): from 5 s (1 step) to 22 s (4 steps) on 16 vCPUs, summing to 89 s.", "r²SCAN+rVV10 single point with band energies, 3 runs (6 atoms, bands at 216 k-points): from 6 s to 12 s (both of those: 144 k-points) on 16 vCPUs, summing to 29 s.", "Together these used 31 vCPU-minutes."]}}